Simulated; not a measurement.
{"formula": "Sc3Hf4N8", "space_group": "C2/m", "property": "plasma frequency and Fermi velocity", "method": {"name": "r²SCAN", "program": "The DFT code and BoltzTraP2 26.3.1", "known_error": "In our tests on 28 metals, its plasma frequencies missed the measured ones by 13% in the median and were mostly too high, most of all in the magnets Fe and FeSn, at 1.7 and 2.6 times the measured."}, "notes": ["BoltzTraP2 interpolated the bands from 320 irreducible k-points. The sums over the Fermi surface are at 300 K, without spin–orbit coupling. The plasma frequency is Drude's, unscreened. All electrons are taken to have one mean free path λ, which isn't calculated. Correlations that make electrons heavier are left out."], "values": {"plasma_frequency_eV": 3.84, "rms_fermi_velocity_1e5_m_per_s": 7.88, "resistivity_times_mean_free_path_1e-16_ohm_m2": 26.6, "lowest_plasma_frequency_eV": 3.53, "highest_plasma_frequency_eV": 4.13, "resistivity_times_mean_free_path_along_best_axis_1e-16_ohm_m2": 23.4, "resistivity_times_mean_free_path_along_worst_axis_1e-16_ohm_m2": 30.1}, "structure": {"cell": {"a": 8.934, "b": 8.999, "c": 6.357, "beta": 134.62}, "sites": [["Sc", "2a", 0, 0, 0], ["Sc", "4e", 0.25, 0.25, 0], ["Hf", "2b", 0, 0.5, 0], ["Hf", "2d", 0, 0.5, 0.5], ["Hf", "4f", 0.25, 0.25, 0.5], ["N", "4g", 0, 0.2516, 0], ["N", "4h", 0, 0.26, 0.5], ["N", "4i", 0.2604, 0, 0.5052], ["N", "4i", 0.2661, 0, 0.0247]], "relaxed_in": "r²SCAN", "starting_structure": "a calculated one from the Alexandria database"}, "ground_state": {"method": "r²SCAN", "program": "dft", "energy_above_hull_meV_per_atom": 79, "magnetic_order": "none"}, "notes_on_the_results": {"notes": ["The plasma frequency is 4.13 eV normal to the ab plane, 3.82 along b and 3.53 along a, with a root mean square of 3.84. On their own k-mesh, these sums have 0.11 states per eV and atom at the Fermi level.", "The resistivity times λ is 23.4 × 10⁻¹⁶ Ω m² normal to the ab plane, 27.1 along b and 30.1 along a, with a harmonic mean of 26.6."]}, "run_times": {"this_property": ["r²SCAN single point with band energies, 3 runs (15 atoms, 6×6×6 k-mesh): from 14 s (bands at 130 k-points) to 32 s (bands at 320 k-points) on 16 vCPUs (AMD EPYC), summing to 72 s.", "BoltzTraP2, band interpolation and Boltzmann transport, 2 runs (15 atoms, 3 bands): 7 s (130 irreducible k-points) and 8 s (320 irreducible k-points) on 4 vCPUs (AMD EPYC).", "Together these used 20 vCPU-minutes."]}}